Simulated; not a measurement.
{"property": "capture of carriers at a defect's level", "host": "α-Al₂O₃", "formula": "Al2O3", "space_group": "R-3c", "defect": "Ga on a site of Al", "symbol": "Ga_Al", "level": "(0/-1)", "series": ["Capture at the levels of Ga_Al in α-Al₂O₃", "Capture at the (0/-1) level of Ga_Al in α-Al₂O₃, alone and with a neighbouring defect", "Capture at the (0/-1) level of defects on a site of Al in α-Al₂O₃", "Capture at the (0/-1) level of Ga on a cation's site, in several hosts"], "method": "Every value is calculated by DFT, and not measured, in our plane-wave PAW DFT code. Each is under its method's name: the screened hybrid HSE06; DD-r²SCAN, which is r²SCAN with a share of 1/ε∞ = 0.322 of unscreened exact exchange; the middle-range hybrid HISS; or plain r²SCAN, whose gap is too narrow. The cell has 190 sites, on r²SCAN's lattice, with one mean-value k-point and smooth cutoffs centred on 510 eV (HSE06 and HISS) and 540 eV (DD-r²SCAN and r²SCAN). Each charge's start came from a search of many sites, shapes and spins in r²SCAN and HSE06, on an earlier build. HSE06 relaxed those starts. To find two states that a downhill path joins, one charge's structure is then given the other charge and relaxed. Each method relaxed both states at those spins, and followed each along the line through the minima, with closed shells kept unpolarised. Lower electronic states were searched for at both minima's structures, and not at the other points. The points take a looser SCF tolerance than the default, which moved a test's energy by under 0.2 meV. Where the carrier leaves its orbital on the defect, the difference of the two curves is extended as a straight line. Levels have Kumagai and Oba's correction (Phys. Rev. B 89, 195205), and count from that method's own band edges. The ions beyond the cell are added, as a second vibration that a point charge displaces, to the relaxation energies, Huang–Rhys factors, light, barriers and cross-sections. Cross-sections follow Alkauskas, Yan and Van de Walle (Phys. Rev. B 90, 075202), on each method's anharmonic curves. All take HSE06's electron–phonon coupling with the bands within 26 meV of the edge, uncorrected for the cell's charge, and a point charge's Sommerfeld factor at HSE06's harmonic mean mass. That analysis is by our own code. There is no spin–orbit coupling, dispersion term, vibrational entropy or narrowing of the gap by vibrations.", "lab_check": {"result": "This kind missed most of the marks that were set before it was compared with measurements. Only its levels passed. The figures are HSE06's, mostly for Si, Ge and GaN, and no gate oxide or silicon nitride was checked.", "levels": "Passed in HSE06 and DD-r²SCAN, and missed in the other two. 55 of 57 were found, and missed by 0.13 eV on average (10% of the gap), and by up to 0.67. DD-r²SCAN's missed by 0.13, HISS's by 0.18 and r²SCAN's by 0.28. Differences within a host missed by 0.14 eV, which is 90% of their mean size, though those over 0.2 eV had the right sign in 93% of pairs. The only three in oxides (Ga₂O₃ and ZnO) were all about 0.4 eV too shallow (34 to 71% of their depth). HSE06's gaps of GaN and AlN are 8% too narrow, and the other hybrids' 5 to 16% too wide. Oxides' gaps may be further off.", "relaxation_energies": "Missed. 20 were too large by 0.17 eV on average (53% of the measured mean), as an offset and not a factor, and the other hybrids' were larger still. In GaN about 0.07 eV of that comes from how the measured ones are defined. Changes within a host were good to 28%, and those over 0.1 eV had the right sign in 96% of pairs. Ten phonon energies were 37% too low, largely as they leave out the ions beyond the cell.", "light": "Missed. All 16 energies were too low, by 0.45 eV on average (17%; DD-r²SCAN's missed by 12% and HISS's by 11%) and by up to 1.3 in ZnO, though changes over 0.2 eV within a host all had the right sign. Ten widths in GaN were within 11% on average, but their order was unreliable.", "cross_sections": "Missed badly. 30 of 44 got a value. The 16 that release under three times their relaxation energy were off by a median factor of 10, and by up to 10⁵. The other 14 were off by a median factor of about 6,000, and by up to 10¹⁰ or more, nearly all too low, as were all 7 at attractive centres.", "barriers": "Missed. The cross-sections' own had a value for only 11, which missed by 0.02 eV on average, or as much as their size. Of the 16 classical barriers on the curves, 8 were under 0.1 eV, and the rest were 0.12 to 2.3 eV. So a high barrier or a small cross-section here doesn't show that the real capture is slow."}, "known_error": "A random sample, of 69 levels of 25 defects, was repeated in HSE06 in a cell about twice as large, at one k-point. In gaps over 2 eV the levels moved by 0.3% of the gap on average, the relaxation energies by 1.5% of their mean and the barriers by 5% of theirs. In narrower gaps those were 1.3%, 7% and 27%, the last mostly in a few cases. Cross-sections typically moved under twofold, but at worst by over 10⁵ (in Ge). By the later, fuller set of those repeats, about one in nine distances between the minima, and one in seven Huang–Rhys factors, moved by 10% or more. Searching 26 crossings in all coordinates changed their barriers by about 20% of their mean, and lowered 5 by over 0.1 eV. In a small cell, VASP's HSE06 repeated 172 sums of the two relaxation energies to 0.3% of their mean in the wider gaps, and to 0.5% in the narrower. In one more it ended in another electronic state, and was 55% higher. A barrier that rests on an extended curve is rough. Searching 61 defects again, with three times the random moves, found a lower state at 7 of their 183 stable charges (4%).", "definitions": "Q is the mass-weighted distance along the straight line from the higher charge's minimum (x = 0) to the lower's (x = 1). A charge's relaxation energy is its energy at the other's structure above its own minimum. Its phonon energy is from the cell's curvature along Q about that minimum, and its Huang–Rhys factor counts the phonons in its relaxation. A barrier on the curves is the least classical energy at which the two states meet, with the carrier at its band's edge. Tunnelling or a crossing off the line can make a real activation energy far lower, and a repulsive centre's field adds to it. Marcus's is (released − λ)²/4λ, for the mean relaxation energy λ, where the two are within twofold. A capture is inverted if it releases more than the final charge's relaxation energy. Light's energies are vertical ones, between the level and that band's edge. They're given where they lie in the gap and both charges keep the carrier on the defect, and don't show that it glows. A width is at half height, for a Gaussian. It takes one vibration along the line for all those in the cell, and so is narrower than they would give wherever soft and stiff ones both take part. A cross-section is for direct capture by many phonons alone, into one final structure, and is the coefficient over √(3kT/m), with the density-of-states mass. It leaves out capture through excited or hydrogen-like states, other vibrations, Auger capture and light, so a real one can be far larger. The carrier is taken to be in its band, though many oxides trap holes by themselves. A host's atom between the sites, with an empty site beside it, has sometimes just swung aside by about 1 Å, with its bonds whole. A small v is a vacancy.", "notes_with_values_in_HSE06_unless_they_name_another_method": ["Some of these results are doubtful; see the notes after them."], "band_gap_eV": {"HSE06": 8.11, "DD-r²SCAN": 10.15, "HISS": 9.45, "r²SCAN": 7.15}, "level_above_valence_band_eV": {"HSE06": 7.8, "DD-r²SCAN": 9.09, "HISS": 8.66, "r²SCAN": 6.98}, "distance_between_the_minima_u½Å": {"HSE06": 2.38, "DD-r²SCAN": 2.45, "HISS": 2.46, "r²SCAN": 2.35}, "longest_move_of_an_atom_Å": {"HSE06": 0.2, "DD-r²SCAN": 0.2, "HISS": 0.2, "r²SCAN": 0.19}, "part_of_each_relaxation_energy_from_ions_beyond_the_cell_eV": 0.39, "states": [{"charge": 0, "net_spin_μB": 0, "structure_in_HSE06": "One Ga lies on a 6-fold site of Al, with 6 O at 1.90 to 2.05 Å.", "relaxation_energy_eV": {"HSE06": 2.02, "DD-r²SCAN": 2.22, "HISS": 2.23, "r²SCAN": 1.96}, "phonon_energy_meV": {"HSE06": 52, "DD-r²SCAN": 53, "HISS": 53, "r²SCAN": 52}, "Huang_Rhys_factor": {"HSE06": 35.0, "DD-r²SCAN": 38.0, "HISS": 38.0, "r²SCAN": 34.0}}, {"charge": -1, "net_spin_μB": 1, "structure_in_HSE06": "One Ga lies on a 6-fold site of Al, with 6 O at 2.00 to 2.26 Å.", "relaxation_is_a_rough_one_from_an_extended_curve_in": "HSE06, DD-r²SCAN, HISS and r²SCAN", "relaxation_energy_eV": {"HSE06": 1.66, "DD-r²SCAN": 2.03, "HISS": 2.07, "r²SCAN": 1.47}, "phonon_energy_meV": {"HSE06": 45, "DD-r²SCAN": 48, "HISS": 48, "r²SCAN": 44}, "Huang_Rhys_factor": {"HSE06": 31.0, "DD-r²SCAN": 37.0, "HISS": 38.0, "r²SCAN": 28.0}}], "electron_capture": {"reaction": "Ga_Al(0) + e⁻ → Ga_Al(-1)", "centre": "neutral", "energy_released_eV": {"HSE06": 0.31, "DD-r²SCAN": 1.06, "HISS": 0.78, "r²SCAN": 0.17}, "barrier_rests_on_an_extended_curve_in": "HSE06, DD-r²SCAN, HISS and r²SCAN", "Marcus's_barrier_eV": {"HSE06": 0.32, "DD-r²SCAN": 0.13, "HISS": 0.22, "r²SCAN": 0.35}, "absorbed_light_that_frees_the_carrier_eV": {"HSE06": 2.33, "DD-r²SCAN": 3.28, "HISS": 3.01, "r²SCAN": 2.13}, "direct_multiphonon_cross_section_at_300_K_cm²": {"HSE06": 1.1e-17, "DD-r²SCAN": 7.9e-15, "HISS": 3.3e-16, "r²SCAN": 4.4e-18}, "its_range_among_the_hybrids_in_decades": 2.9, "in_HSE06": {"coupling_eV_per_u½Å": 0.29, "coupling_taken_at": "Ga_Al(-1)", "Sommerfeld_factor_at_300_K": 1.0, "coefficient_at_300_K_cm³_per_s": 2e-10, "cross_section_cm²": {"150 K": 2.3e-19, "450 K": 1.1e-16}, "its_activation_energy_near_300_K_eV": 0.16}}, "hole_capture": {"reaction": "Ga_Al(-1) + h⁺ → Ga_Al(0)", "centre": "attractive", "energy_released_eV": {"HSE06": 7.8, "DD-r²SCAN": 9.09, "HISS": 8.66, "r²SCAN": 6.98}, "barrier_on_the_curves_eV": {"HSE06": "over 2.5", "DD-r²SCAN": "over 2.5", "HISS": "over 2.5", "r²SCAN": "over 2.5"}, "Marcus's_barrier_eV": {"HSE06": "over 2.5", "DD-r²SCAN": "over 2.5", "HISS": "over 2.5", "r²SCAN": "over 2.5"}, "emitted_light_eV": {"HSE06": 5.79, "DD-r²SCAN": 6.87, "HISS": 6.43, "r²SCAN": 5.02}, "its_width_at_0_K_eV": {"HSE06": 0.81, "DD-r²SCAN": 0.84, "HISS": 0.84, "r²SCAN": 0.8}, "doubts_on_the_cross_section": "In HSE06 the capture releases over three times its relaxation energy, where one vibration gives far too little, and other routes usually take over. An attractive centre often captures much faster through its hydrogen-like states.", "direct_multiphonon_cross_section_at_300_K_cm²": {"HSE06": "under 1e-24", "DD-r²SCAN": "under 1e-24", "HISS": "under 1e-24", "r²SCAN": "under 1e-24"}, "in_HSE06": {"coupling_eV_per_u½Å": 0.034, "coupling_taken_at": "Ga_Al(-1)", "Sommerfeld_factor_at_300_K": 15.0}}, "agreement_between_methods": {"the_level_lies": {"in the gap's upper half": "HSE06, DD-r²SCAN, HISS and r²SCAN"}, "the_lower_barrier_on_the_curves_is": {"the electron's": "HSE06, DD-r²SCAN, HISS and r²SCAN"}, "the_electron's_capture_is": {"not inverted": "HSE06, DD-r²SCAN, HISS and r²SCAN"}, "the_hole's_capture_is": {"inverted": "HSE06, DD-r²SCAN, HISS and r²SCAN"}, "range_of_λ_among_the_hybrids_as_percent_of_its_mean": 16}, "atoms_in_HSE06": {"orbital_that_takes_the_carrier": "By Löwdin's projections at x = 0.5 and one k-point, which can make like atoms differ, it has 40% on Ga1 (mostly s), 7% on O3 (mostly p), 7% on O2 (mostly p) and 7% on O1 (mostly p), and 7% on the half of the atoms that is furthest from the defect.", "bonds_and_near_distances_that_change_most_Å_from_0_to_-1": ["O6–Ga1 2.048 → 2.265", "O4–Ga1 2.048 → 2.264", "O5–Ga1 2.048 → 2.264", "O2–Ga1 1.895 → 2.002", "O1–Ga1 1.895 → 2.002", "O3–Ga1 1.895 → 2.002"], "columns": "atom | place at x = 0, in Å from the defect's middle | move to x = 1, in Å | moments at x = 0 and 1, in μB | Bader charges likewise", "nearest_atoms": ["Ga1 | 0.00 0.00 0.00 | 0.00 0.00 -0.20 | 0.00 0.40 | 2.04 1.46", "O1 | 1.71 0.11 -0.80 | 0.19 0.01 -0.01 | 0.00 0.11 | -1.62 -1.65", "O2 | -0.95 1.43 -0.80 | -0.10 0.16 -0.01 | 0.00 0.11 | -1.62 -1.65", "O3 | -0.76 -1.54 -0.80 | -0.09 -0.17 -0.01 | 0.00 0.11 | -1.62 -1.65", "O4 | 0.73 -1.29 1.41 | 0.01 -0.05 0.06 | 0.00 0.04 | -1.66 -1.68", "O5 | -1.48 0.01 1.41 | -0.05 0.01 0.06 | 0.00 0.04 | -1.65 -1.68", "O6 | 0.76 1.28 1.41 | 0.04 0.03 0.06 | 0.00 0.04 | -1.65 -1.68"]}, "curves_in_HSE06": {"columns": "x | Q in u½Å | the cell's energy in eV above its own minimum, of Ga_Al(0) | of Ga_Al(-1). Brackets mark a point that the curve leaves out, as one charge's electrons are changing their state there or before it, and a dash one that wasn't obtained.", "points": ["-1.13 | -2.68 | 2.616 | (3.342)", "-0.84 | -2.00 | 1.413 | (2.155)", "-0.56 | -1.34 | 0.612 | (1.362)", "-0.28 | -0.68 | 0.151 | (0.894)", "0.00 | 0.00 | 0.000 | (0.682)", "0.25 | 0.60 | 0.111 | (0.558)", "0.50 | 1.19 | 0.430 | 0.316", "0.75 | 1.79 | 0.939 | 0.086", "1.00 | 2.38 | 1.621 | 0.000", "1.32 | 3.15 | 2.726 | 0.148", "1.65 | 3.93 | 4.071 | 0.594", "2.00 | 4.78 | 5.734 | 1.387", "2.39 | 5.70 | 7.746 | 2.581"]}, "host_crystal": {"primitive_cell_Å": ["-4.7596 0.0000 0.0000", "2.3798 -4.1219 0.0000", "-2.3798 1.3740 4.3321"], "supercell_matrix": [[-2, -3, -1], [0, 2, -1], [3, 0, -1]], "nearest_image_Å": 12.7, "means_over_directions_in_r²SCAN": {"optical_permittivity": 3.1, "static_permittivity": 10.1, "mean_longitudinal_optical_phonon_meV": 108}, "masses_of_one_band_and_valley_in_HSE06": {"electron": {"density_of_states": 0.38, "harmonic_mean": 0.38}, "hole": {"density_of_states": 2.1, "harmonic_mean": 0.9}}}, "notes_on_the_results": {"notes_with_values_in_HSE06_unless_they_name_another_method": ["Ga_Al(-1) is never the lowest charge (a negative U), by at least 0.31 eV: 0 and -2 are equal at 7.49 eV from the valence band's edge."]}, "run_times": ["HSE06 relaxation and search for lower electronic states in our DFT code, 3 runs (190 atoms): 16 to 19 s each on one H200.", "HSE06 in our DFT code: both charges' relaxations, the points of both curves, and the searches for lower electronic states (190 atoms): 140 s on one H200.", "HSE06 relaxation of the perfect supercell, and band edges in the primitive cell, in our DFT code (190 atoms): 22 s on one H200.", "HSE06 electron–phonon couplings with the band edges in our DFT code (190 atoms): 69 s on one H200.", "DD-r²SCAN in our DFT code: both charges' relaxations, the points of both curves, and the searches for lower electronic states (190 atoms): 165 s on one H200.", "DD-r²SCAN relaxation of the perfect supercell, and band edges in the primitive cell, in our DFT code (190 atoms): 14 s on one H200.", "HISS in our DFT code: both charges' relaxations, the points of both curves, and the searches for lower electronic states (190 atoms): 171 s on one H200.", "HISS relaxation of the perfect supercell, and band edges in the primitive cell, in our DFT code (190 atoms): 28 s on one H200.", "r²SCAN in our DFT code: both charges' relaxations, the points of both curves, and the searches for lower electronic states (190 atoms): 359 s on 32 vCPUs (AMD EPYC).", "r²SCAN relaxation of the perfect supercell, and band edges in the primitive cell, in our DFT code (190 atoms): 12 s on 32 vCPUs (AMD EPYC)."]}